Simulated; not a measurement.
{"formula": "IrAu2Zn8", "space_group": "Immm", "property": "electric field gradients and quadrupole couplings", "method": {"name": "r²SCAN", "program": "dft", "known_error": "These runs use's own PAW data, which differ from the ground state's."}, "notes": ["The gradients are for atoms at rest. Vzz is the tensor's principal value of largest size. A coupling is the size of eQVzz/h, for the isotope's tabulated quadrupole moment Q (Stone, IAEA, INDC(NDS)-0833, 2021). A site's number counts its element's sites in the structure's order.", "Spin–orbit coupling is left out, which can move the gradients at and beside Ir and Au. In our tests it moved some heavy elements' by next to nothing, and Bi's in Bi₂Se₃ by over half."], "caution": "Some of these results are doubtful; see the notes after them.", "structure": {"cell": {"a": 4.012, "b": 7.328, "c": 11.335}, "sites": [["Ir", "2a", 0, 0, 0], ["Au", "4i", 0, 0, 0.3188], ["Zn", "4h", 0, 0.2375, 0.5], ["Zn", "4j", 0.5, 0, 0.1564], ["Zn", "8l", 0, 0.2672, 0.1515]], "relaxed_in": "r²SCAN", "starting_structure": "a calculated one from the Alexandria database"}, "values": {"sites": {"Ir": {"Vzz_1e21_V_per_m2": -6.64, "asymmetry": 0.52, "isotope": "191Ir", "quadrupole_coupling_size_MHz": 131, "highest_NQR_line_MHz": 68.5}, "Au": {"Vzz_1e21_V_per_m2": 11.8, "asymmetry": 0.4, "Vzz_axis": "along c", "isotope": "197Au", "quadrupole_coupling_size_MHz": 155, "highest_NQR_line_MHz": 79.7}, "Zn1": {"Vzz_1e21_V_per_m2": -0.98, "asymmetry": 0.88, "isotope": "67Zn", "quadrupole_coupling_size_MHz": 2.89, "highest_NQR_line_MHz": 0.78}, "Zn2": {"Vzz_1e21_V_per_m2": 6.4, "asymmetry": 0.22, "isotope": "67Zn", "quadrupole_coupling_size_MHz": 18.9, "highest_NQR_line_MHz": 5.61}, "Zn3": {"Vzz_1e21_V_per_m2": -5.02, "asymmetry": 0.94, "isotope": "67Zn", "quadrupole_coupling_size_MHz": 14.8, "highest_NQR_line_MHz": 3.96}}}, "ground_state": {"method": "r²SCAN", "program": "dft", "energy_above_hull_meV_per_atom": 5, "magnetic_order": "none"}, "notes_on_the_results": {"notes": ["At Au, a coarser mesh of k-points changes the gradient by 6%.", "By Löwdin's projections in the DFT code, Au's d orbitals hold 9.77 electrons, and dxy + dx²−y² − (dxz + dyz)/2 − dz² is −0.02, with z along the axis of Vzz. These counts move charge from anions to cations, so they compare only between sites with like neighbours, and to about 0.03 electron. A positive imbalance makes Vzz more positive, but uneven p orbitals, which aren't counted, often outweigh it.", "The gradient at Au is less sure than the known error says. Those of linear gold(I) were 11 to 38% too small, and those of square-planar gold(III) up to 1.9 mm/s off, most of all where the measured one is near zero.", "The gradient at Ir is less sure than the known error says.", "At Ir, Zn1, Zn2 and Zn3, a coarser mesh of k-points may change the gradient by up to a quarter, or by 0.04 × 10²¹ V/m² where it is small.", "Where the asymmetry is near 1, Vzz's sign and axis say little."]}, "run_times": {"this_property": ["r²SCAN single point with electric field gradients (11 atoms, 1,152 k-points): 2.0 min on 4 vCPUs (Intel Xeon).", "r²SCAN single point with electric field gradients on a coarser k-mesh as a check (11 atoms, 540 k-points): 55 s on 4 vCPUs (Intel Xeon).", "r²SCAN single point (11 atoms, 540 k-points): 36 s on 4 vCPUs (AMD EPYC).", "Together these used 14 vCPU-minutes."]}}